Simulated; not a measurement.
{"formula": "NaDy(SO4)2·H2O", "space_group": "P3_121", "property": "relaxed structure and formation energy", "method": {"name": "r²SCAN", "program": "our DFT code", "known_error": "On compounds of trivalent lanthanides with 4f in the core in our tests, it missed measured volumes by 1.5% and five formation enthalpies by 0.1 eV per atom on average. Its competing phases and elements may have used any of our builds. Put on one zero, their energies agreed within 0.13 meV per atom in nine of ten, but about one magnetic run in fifty ended in another state."}, "notes": ["The hull is built from a list of measured and predicted phases of these elements, in the same method. Most of those were relaxed by a learned potential and then loosely by DFT, which in a few left the potential's cell as it was.", "A label such as O1 counts that element's sites, in the structure's order.", "Our list of phases has no other structure of this formula, so none was compared.", "Dy is calculated as trivalent, with its 4f electrons held in the core, so their moment and levels are left out. Its PAW file is pslibrary's, regenerated with an added f projector that was set by agreement with VASP.", "Holding 4f in the core leaves false steps in formation energy from one lanthanide to the next. In our tests against measurement, and relative to La₂O₃, the sesquioxides in plain r²SCAN are bound too weakly by 0.4 eV for each Pr, 0.25 for Nd and 0.1 for Sm, and too strongly by up to 0.1 for Tb to Er and 0.2 for Tm. Gd's and Lu's, with 4f in the valence, are 0.15 and 0.2 too weak on that scale. The steps are smaller in alloys. The energy above the hull mostly cancels these steps. A frozen 4f shell overstates the lanthanides' contraction. In our r²SCAN tests against measured cells, insulators' volumes were typically 2% too large with Pr or Nd and 1 to 2% too small with Dy to Tm, against 0.5% too large with Y, La or Lu.", "The gap in r²SCAN is usually too narrow, but the 4f levels that are left out, above all Pr's and Tb's, can really lie inside a wide gap, and make the real one narrower still."], "structure": {"cell": {"a": 6.827, "c": 12.661}, "sites": [["Na", "3a", 0.4739, 0, "1/3"], ["Dy", "3b", 0.4374, 0, "5/6"], ["H", "6c", 0.0406, 0.9503, 0.5442], ["S", "6c", 0.0142, 0.4572, 0.4069], ["O", "3b", 0.089, 0, "5/6"], ["O", "6c", 0.1254, 0.3839, -0.0043], ["O", "6c", 0.1331, 0.6496, 0.3332], ["O", "6c", 0.1284, 0.6214, 0.8508], ["O", "6c", 0.1736, 0.4148, 0.4677]], "relaxed_in": "r²SCAN", "before_relaxation": {"source": "a calculated one from the Materials Project", "space_group": "P3_121", "cell": {"a": 6.91, "c": 12.896}, "sites": [["Na", "3a", 0.4882, 0, "1/3"], ["Dy", "3b", 0.4431, 0, "5/6"], ["H", "6c", 0.0111, 0.9644, 0.5566], ["S", "6c", 0.0152, 0.4566, 0.4048], ["O", "3b", 0.0961, 0, "5/6"], ["O", "6c", 0.1147, 0.3764, 0.0007], ["O", "6c", 0.1328, 0.6546, 0.335], ["O", "6c", 0.1366, 0.615, 0.8546], ["O", "6c", 0.1738, 0.4154, 0.4655]]}}, "values": {"formation_energy_eV_per_atom": -2.02, "energy_above_hull_meV_per_atom": 0, "band_gap_eV": 6.69, "gap_is_direct": true, "least_direct_gap_eV": 6.69, "density_g_per_cm3": 3.86, "volume_Å3_per_atom": 11.36, "magnetic_order_without_4f_moments": "none", "dimensions_of_bonding": 3, "is_polar": false, "nearest_neighbours_Å": {"H–O": 0.96, "S–O": 1.47, "Dy–O": 2.36, "Na–O": 2.36}, "neighbours": {"Na": "8 O (6 at 2.36 to 2.52 and 2 at 2.90 Å)", "Dy": "9 O at 2.36 to 2.46 Å", "H": "1 O at 0.96 Å, facing 1 O at 2.23 Å (O–H···O 137°)", "S": "4 O (2 at 1.47, 1 at 1.48 and 1 at 1.49 Å)", "O1": "2 H at 0.96 Å (107° apart) and 1 Dy at 2.38 Å", "O2, O3 and O4": "1 S at 1.47 to 1.49 Å, 1 Na at 2.36 to 2.52 Å and 1 Dy at 2.39 to 2.46 Å", "O5": "1 S at 1.47 Å, 1 Dy at 2.36 Å and 1 Na at 2.90 Å"}, "shortest_distances_of_other_pairs_Å": {"Na–Dy": 3.94}, "lowest_mixture_of_other_formulas": [{"formula": "NaDy(SO4)2", "space_group": "P2_1/m", "share_of_atoms": 0.6, "formation_energy_eV_per_atom": -2.255, "structure_is_by_analogy": true}, {"formula": "Dy2(SO4)3·8H2O", "space_group": "C2/c", "share_of_atoms": 0.342, "formation_energy_eV_per_atom": -1.6}, {"formula": "Na2SO4", "space_group": "Fddd", "share_of_atoms": 0.058, "formation_energy_eV_per_atom": -1.969, "structure_is_from": "the Materials Project"}], "energy_above_that_mixture_meV_per_atom": -5}, "measured": ["Measured on NaDy(SO4)2(H2O) (phase not stated): density 3.78 g/cm³ (298 K, pycnometry)."], "notes_on_the_results": {"notes": ["DFT reaches this structure both by itself and after a learned potential has taken the relaxation's first steps. No distortion of lower symmetry was looked for, except any that an order of spins or orbitals brings, so the crystal may be unstable against one.", "Through its 8 O, Na shares edges with 4 Dy and 2 S, and corners with 4 S. Through its 9 O, Dy shares edges with 4 Na and 2 S, and corners with 4 S. Through its 4 O, S shares edges with 1 Na and 1 Dy, and corners with 2 Na and 2 Dy.", "The formation energy is relative to bcc Na, hcp Dy (taken without spin, though weak 5d moments would lower that metal by about 20 meV per atom in r²SCAN with 4f frozen), H₂ molecules, orthorhombic S₈ and O₂ molecules.", "The relaxed crystal is itself among the listed phases, one from the Materials Project, and the Materials Project or the COD lists a sample in its space group.", "No moments survive from a start with parallel spins.", "The band gap is direct, at Γ."]}, "run_times": {"relaxation_and_ground_state": ["The learned potential PET-OMat, first guess at the structure, which DFT may not use (45 atoms): 19 s on 4 vCPUs (AMD EPYC).", "Our DFT code, r²SCAN single point, 3 runs (45 atoms): from 21 s (108 k-points) to 27 s (36 k-points, spin-polarised) on 16 vCPUs (AMD EPYC), summing to 72 s.", "Our DFT code, r²SCAN relaxation, 2 runs (45 atoms): 19 s (18 k-points, 7 steps) and 32 s (36 k-points, 6 steps) on 16 vCPUs (AMD EPYC).", "Our DFT code, r²SCAN single point with band energies, 2 runs (45 atoms, 36 k-points): 23 s (bands at 19 k-points) and 32 s (bands at 24 k-points) on 16 vCPUs (AMD EPYC).", "Together these used 49 vCPU-minutes."]}}